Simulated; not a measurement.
{"formula": "In6Sn", "space_group": "R-3", "property": "Mössbauer parameters", "of": {"nucleus": "119Sn"}, "method": {"name": "r²SCAN", "program": "dft", "known_error": "In our tests its isomer shifts missed 27 measured ones by 0.12 mm/s on average, and its splittings were typically a quarter off, and too large for tin(II)."}, "notes": ["The parameters are for atoms at rest. Velocities are for the γ ray of 23.87 keV. The splitting has the sign of eQVzz, for the excited level's tabulated quadrupole moment Q of −132 mb (Stone, IAEA, INDC(NDS)-0833, 2021).", "The isomer shift is against CaSnO₃ or SnO₂, from the density at the nucleus by a straight line that is fitted to the measured shifts of 27 sites. How well it ranks similar crystals hasn't been tested.", "Spin–orbit coupling is left out, which can move the gradients at and beside In and Sn. In our tests it moved some heavy elements' by next to nothing, and Bi's in Bi₂Se₃ by over half.", "The remaining notes are on the crystal's structure and ground state.", "r²SCAN puts grey tin, the reference for Sn, about 0.1 eV per atom too far below white tin, the metal (against the real difference in Mehl et al., arXiv:2010.07168). So a metal's formation energy can be about 0.1 eV too high for each Sn atom, as our fit to measured intermetallics also finds, with a wide scatter. That changes its energy above the hull only where elemental Sn is a competing phase."], "caution": "The crystal's structure or ground state is in some doubt; see the notes after the results.", "values": {"sites": {"Sn": {"isomer_shift_mm_per_s": 2.61, "quadrupole_splitting_mm_per_s": 0.42, "Vzz_1e21_V_per_m2": -5.1, "asymmetry": 0, "Vzz_axis": "along c (towards a neighbouring Sn)"}}}, "structure": {"cell": {"a": 14.569, "c": 3.075}, "sites": [["In", "18f", 0.0478, 0.2416, 0.958], ["Sn", "3a", 0, 0, 0]], "relaxed_in": "r²SCAN", "starting_structure": "a calculated one from the Alexandria database"}, "ground_state": {"method": "r²SCAN", "program": "dft", "energy_above_hull_meV_per_atom": 20, "magnetic_order": "none"}, "notes_on_the_results": {"notes": ["By Löwdin's projections, Sn's valence shell holds 1.52 s and 2.37 p electrons, of which the p orbital along the axis of Vzz holds 0.82 electrons, and the two across it 0.78 each on average. These counts move charge from anions to cations, so they compare only between sites with like neighbours, and to about 0.03 electron. In our tests an imbalance of under 0.2 electron followed the gradient poorly. In a few test crystals an s electron was worth about +3.6 mm/s of shift, and a p electron −0.4.", "The remaining notes are on the crystal's structure and ground state.", "The crystal's relaxation moved far from the starting structure."]}, "run_times": {"this_property": ["r²SCAN single point with electric field gradients, 2 runs (7 atoms): 12 s (1,250 k-points) and 23 s (2,744 k-points) on 16 vCPUs (AMD EPYC).", "r²SCAN single point (7 atoms, 625 k-points): 36 s on 4 vCPUs (AMD EPYC).", "Together these used 12 vCPU-minutes."]}}